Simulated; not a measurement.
{"formula": "Y3Fe2Ge4", "space_group": "C2/m", "property": "magnetic moments under pressure", "method": {"name": "r²SCAN, from cells of slightly less and more volume with the shape and atoms relaxed, at 0 K", "program": "dft", "known_error": "In our tests of r²SCAN on three strongly magnetic metals, the net moment's fall with pressure was within 12% of the measured one in two of them, but three times too small in YFe₂, and in 29 crystals whose d ln m/d ln V was 1 or more, another meta-GGA found no magnetic order in half, and typically differed by a factor of two in the rest."}, "notes": ["The remaining notes are on the crystal's structure and ground state.", "r²SCAN puts the magnetic metals Cr, Fe and Co too low in energy beside many of their compounds, so one that has been made can seem unstable, most of all where that element is among its competing phases.", "A non-collinear magnetic order, of which none was calculated, may be lower.", "r²SCAN can give a metal moments that are too large, or that the real one lacks, and can choose the wrong order."], "caution": "The crystal's structure or ground state is in some doubt; see the notes after the results.", "values": {"log_moment_slope_with_log_volume": 0.97, "hydrostatic_bulk_modulus_GPa": 89.1}, "structure": {"cell": {"a": 10.763, "b": 4.196, "c": 8.161, "beta": 108.6}, "sites": [["Y", "2a", 0, 0, 0], ["Y", "4i", 0.3744, 0, 0.3062], ["Fe", "4i", 0.3155, 0, 0.6439], ["Ge", "4i", 0.097, 0, 0.4036], ["Ge", "4i", 0.2907, 0, 0.9239]], "relaxed_in": "r²SCAN", "starting_structure": "a calculated one from the Alexandria database"}, "ground_state": {"method": "r²SCAN", "program": "dft", "energy_above_hull_meV_per_atom": 40, "magnetic_order": "antiferromagnetic"}, "notes_on_the_results": {"notes": ["With 2% less and more volume (steps of 0.02 in ln V), and the shape and atoms relaxed, in the same magnetic order, the pressure changes by +1.86 and −1.70 GPa, which is a bulk modulus of 89.1 GPa. Each 1% of volume changes a by 0.47%, b by 0.22% and c by 0.33%, and the angles too.", "The integral of the spin density's size, which is 0.69 μB per atom, changes by −2.00% when squeezed and by +1.87% when stretched, so d ln m/d ln V is 0.97.", "The remaining notes are on the crystal's structure and ground state.", "In its magnetic order, a distortion strains the crystal by up to 0.2% and shifts atoms by up to 0.03 Å, which is averaged out in the structure that is given."]}, "run_times": {"this_property": ["r²SCAN relaxation in a fixed cell, 11 runs (18 atoms, 270 k-points, spin-polarised): from 2.1 min (3 steps) to 5.8 min (5 steps) on 16 vCPUs (AMD EPYC), summing to 40 min."]}}